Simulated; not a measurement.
{"formula": "K3PaNb2O9", "space_group": "P-3m1", "property": "electric field gradients and quadrupole couplings", "method": {"name": "r²SCAN", "program": "dft", "known_error": "In our tests on 74 crystals, 83 quadrupole couplings of various elements lay typically 10% from the measured ones, and within 25% four times in five, though small ones can be far off."}, "notes": ["The gradients are for atoms at rest. Vzz is the tensor's principal value of largest size. A coupling is the size of eQVzz/h, for the isotope's tabulated quadrupole moment Q (Stone, IAEA, INDC(NDS)-0833, 2021). A site's number counts its element's sites in the structure's order. The gradients are calculated with harder PAW data than usual, which can change the gradients at elements other than Pa by about a tenth.", "Spin–orbit coupling is left out, which can move the gradients at and beside Pa. In our tests it moved some heavy elements' by next to nothing, and Bi's in Bi₂Se₃ by over half.", "The remaining notes are on the crystal's structure and ground state.", "Few compounds of Pa have been made, so a missing competing phase is likelier than usual.", "Where empty 5f levels set the gap, that in r²SCAN can be far narrower than a hybrid functional's, and we haven't tested it against measurement."], "structure": {"cell": {"a": 5.813, "c": 7.146}, "sites": [["K", "1a", 0, 0, 0], ["K", "2d", "1/3", "2/3", 0.3293], ["Pa", "1b", 0, 0, 0.5], ["Nb", "2d", "1/3", "2/3", 0.8439], ["O", "3e", 0.5, 0, 0], ["O", "6i", 0.1743, 0.8257, 0.6789]], "relaxed_in": "r²SCAN", "starting_structure": "a calculated one from the Alexandria database"}, "values": {"sites": {"K1": {"Vzz_1e21_V_per_m2": 0.52, "asymmetry": 0.0, "isotope": "39K", "quadrupole_coupling_size_MHz": 0.757, "highest_NQR_line_MHz": 0.379}, "K2": {"Vzz_1e21_V_per_m2": -0.163, "asymmetry": 0.0, "isotope": "39K", "quadrupole_coupling_size_MHz": 0.238, "highest_NQR_line_MHz": 0.119}, "Pa": {"Vzz_1e21_V_per_m2": -9.75, "asymmetry": 0.0, "Vzz_axis": "along c"}, "Nb": {"Vzz_1e21_V_per_m2": 0.69, "asymmetry": 0.0, "isotope": "93Nb", "quadrupole_coupling_size_MHz": 5.33, "highest_NQR_line_MHz": 0.888}, "O1": {"Vzz_1e21_V_per_m2": 1.4, "asymmetry": 0.09, "isotope": "17O", "quadrupole_coupling_size_MHz": 0.865, "highest_NQR_line_MHz": 0.259}, "O2": {"Vzz_1e21_V_per_m2": 1.02, "asymmetry": 0.07, "isotope": "17O", "quadrupole_coupling_size_MHz": 0.632, "highest_NQR_line_MHz": 0.189}}}, "ground_state": {"method": "r²SCAN", "program": "dft", "energy_above_hull_meV_per_atom": 18, "magnetic_order": "none"}, "run_times": {"this_property": ["r²SCAN single point with electric field gradients (15 atoms, 243 k-points, 800 eV cutoff): 48 s on 4 vCPUs (Intel Xeon)."]}}